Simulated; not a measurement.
{"formula": "CuBeCr4S8", "space_group": "F-43m", "property": "band gap", "method": {"name": "HSE06, without phonons or spin–orbit coupling", "program": "dft", "known_error": "In our tests HSE06 left no gap in two magnets that are measured to have one of about 1 eV or more."}, "notes": ["The calculation keeps the crystal's symmetry, so it could miss a gap that needs orbitals or charges to order, or atoms to pair.", "The remaining notes are on the crystal's structure and ground state.", "Without a U, r²SCAN can turn an insulating sulfide or selenide with moments into a metal, as r²SCAN did GaV₄S₈ in our tests, though most such metals had no gap in HSE06 either.", "r²SCAN can give a metal moments that are too large, or that the real one lacks, and can choose the wrong order."], "caution": "The crystal's structure or ground state is in some doubt; see the notes after the results.", "structure": {"cell": {"a": 9.778}, "sites": [["Cu", "4a", 0, 0, 0], ["Be", "4c", 0.25, 0.25, 0.25], ["Cr", "16e", 0.6256, 0.6256, 0.6256], ["S", "16e", 0.378, 0.378, 0.378], ["S", "16e", 0.8677, 0.8677, 0.8677]], "relaxed_in": "r²SCAN", "starting_structure": "a guess, made by putting other elements into another crystal's structure, and relaxing or resizing it with learned potentials"}, "values": {"band_gap_eV": 0.0}, "ground_state": {"method": "r²SCAN", "program": "dft", "energy_above_hull_meV_per_atom": 13, "band_gap_eV": 0.0, "magnetic_order": "ferromagnetic", "kind_of_order_is_decided_in_this_method": false}, "notes_on_the_results": {"notes": ["It isn't counted as a half-metal in HSE06: the minority spin has a gap of 1.79 eV, but the Fermi level lies at or beyond its lower edge.", "The remaining notes are on the crystal's structure and ground state.", "The magnetic order is undecided, since the lowest states are too close to rank with confidence.", "The ground state's Fermi level lies about 0.1 eV below a gap of about 0.8 eV, with 1 hole between them for every 14 atoms."]}, "run_times": {"this_property": ["HSE06 single point with band energies, 2 runs (14 atoms, 4×4×4 k-mesh, bands at 3 k-points, spin-polarised): 81 to 98 s each on 16 vCPUs (Intel Xeon).", "PBEsol+U single point, 6 runs (14 atoms, 16 k-points, spin-polarised): 11 to 22 s each on 4 vCPUs (Intel Xeon), summing to 1.8 min.", "PBEsol+U search for the lowest filling of the orbitals (14 atoms, 16 k-points, spin-polarised, light settings): 9 s on 4 vCPUs (Intel Xeon).", "Together these used 56 vCPU-minutes."]}}